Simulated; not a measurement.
{"formula": "SrPt2B", "space_group": "P6_222", "property": "optical response and colour of a metal", "method": {"name": "r²SCAN", "program": "dft", "known_error": "In our tests on 21 metals, its reflectance near 633 nm missed the measured one by 4 percentage points in the median, but by 19 to 28 in copper, TiN and AuAl₂, and in an earlier test by 38 in VN."}, "notes": ["The spectrum is that of independent particles, without local fields or spin–orbit coupling. The free electrons' damping isn't calculated, but taken as 0.1 eV. The transitions between bands are smeared by 0.1 eV, and their lifetimes, which would smooth peaks and dips, are left out.", "A reflectance is a flat surface's at normal incidence, and the colour is that of its mirror reflection in daylight. They and ε are means over polarisations. The film is free-standing and has that mean ε, and the sunlight is AM1.5G. The sphere is far smaller than the wavelength, and a value for a range is a mean over photon energy. The dip is the lowest clear local minimum from 390 to 750 nm, and its place is only rough.", "The lowest plasmon is taken as the first energy at which ε₁ rises through zero with an ε₂ under 2, or under 5 if that zero is sharp. The strongest peak of energy loss can lie far higher. Over 8 eV ε₁ often grazes zero, so the plasmon can be many eV wide, and another zero could have counted. Its energy hasn't been tested against measurement."], "structure": {"cell": {"a": 5.664, "c": 7.528}, "sites": [["Sr", "3c", 0.5, 0, 0], ["Pt", "6i", 0.1477, 0.2954, 0], ["B", "3d", 0.5, 0, 0.5]], "relaxed_in": "r²SCAN", "starting_structure": "a calculated one, made by putting other elements into a structure from the Materials Project or the Crystallography Open Database and relaxing it with the learned potential PET-OMat"}, "values": {"unscreened_plasma_energy_of_free_electrons_eV": 2.9, "least_unscreened_plasma_energy_over_polarisations_eV": 2.21, "polarisation_of_plasmon_and_onset": "along c", "lowest_plasmon_eV": 10.19, "interband_onset_eV": null, "reflectance_percent": {"450 nm": 47, "550 nm": 46, "633 nm": 53, "650 nm": 54}, "permittivity_at_633_nm": {"ε1": -2.3, "ε2": 16}, "dip_in_reflectance": {"wavelength_nm": 410, "reflectance_percent": 40}, "interband_ε2": {"0.5 eV": 77, "0.75 eV": 28, "1 eV": 19, "1.25 eV": 28, "1.5 eV": 23, "2 eV": 15, "3 eV": 10, "5 eV": 6.1}, "plasmonic_quality_−ε1/ε2_at_633_nm": 0.15, "colour_CIELAB": {"L*": 74, "a*": 3, "b*": 1, "C*": 3}, "sunlight_absorbed_by_an_opaque_piece_percent": 45, "daylight_through_a_10_nm_film_percent": 31, "width_of_hyperbolic_range_eV": 0.0, "absorption_of_a_small_sphere_in_water_um2_per_um3": {"400 to 700 nm": 19, "700 to 1350 nm": 5.8}, "mean_interband_ε2_from_800_to_2500_nm": 30}, "ground_state": {"method": "r²SCAN", "program": "dft", "energy_above_hull_meV_per_atom": 42, "magnetic_order": "none"}, "notes_on_the_results": {"notes": ["The free electrons' plasma energy is 2.90 eV (2.2 across c and 3.9 along c). The plasmon is given for light polarised along c, where the crystal conducts best. That polarisation's ε₁ first rises through zero at 2.12 eV, but with an ε₂ of 9.8 that is too damped to count as a plasmon. The lowest zero that is sharp, or has little loss, is the plasmon at 10.19 eV.", "Up to 8 eV, the mean ε₂ of the transitions between bands has a local peak of 29 at 1.3 eV. For light polarised along c, the ε₂ of the transitions between bands is already over 1 at 0.3 eV, the lowest energy that is looked at, so no onset is given. A clear window, in which it stays under 1 just above the plasmon, is looked for only where the plasmon lies under 5 eV.", "At 633 nm, depending on the polarisation, it reflects 54% across c and 49% along c, a contrast of 6 points by the unrounded values.", "The absorption of a small sphere of it in water has no strong, clear peak between 0.5 and 5 eV, but rises to 70 μm² per μm³ by 5 eV. The sphere's plasmon needs ε₁ near −3.5 and a small ε₂.", "From 5.14 eV to 6.98 eV, ε₁ is negative for one polarisation and positive for another, and that is the widest of several such stretches. But to count as hyperbolic it has to be larger in size than ε₂ in both, and no such range is 0.05 eV wide. Within that stretch it comes nearest at 5.64 eV, where ε is 1.1 + 5.2i across c and −0.84 + 6.7i along c."]}, "run_times": {"this_property": ["r²SCAN single point with independent-particle optics (12 atoms, 384 k-points, 182 bands, k·p interpolation between the k-points): 2.1 min on 4 vCPUs (AMD EPYC)."]}}